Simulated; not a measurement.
{"formula": "ZnSbF7", "space_group": "Imma", "property": "Seebeck coefficient against doping and temperature", "of": {"carriers": "holes"}, "method": {"name": "Boltzmann equation at a constant relaxation time, on r²SCAN's bands with spin–orbit coupling", "program": "The DFT code and BoltzTraP2 26.3.1", "known_error": "In our only tests with gaps over 1 eV in r²SCAN, on three oxides and TiCoSb, whose gaps reach 2.2 eV, it fell short of all 14 measured coefficients, typically by a third."}, "notes": ["BoltzTraP2 interpolated the bands from 80 k-points that symmetry leaves distinct, and misses further points near the edges by about 1 meV.", "Each mass is that of one parabolic band with as many holes and the same conductivity or Seebeck coefficient.", "While one sign of carrier conducts, the coefficient depends on how the relaxation time changes with energy, and not on its length. The second set of values has scattering in proportion to the density of states, which in doped crystals missed measurements by more, nearly always falling short, and sometimes had the wrong sign.", "The highest power factor is sought among the dopings of 10¹⁷ to 10²¹ per cm³ that give the coefficient the carriers' own sign, and leave the Fermi level within 0.5 eV of the gap.", "Doping only moves the Fermi level in the static crystal's bands, which is crude at 10²¹ per cm³. Phonon drag and polarons are left out, and whether the crystal can be so doped or so heated isn't calculated.", "The remaining notes are on the crystal's structure and ground state.", "The gap of a halide in r²SCAN is typically 25 to 35% too narrow, by our tests."], "caution": "Some of these results are doubtful; see the notes after them.", "structure": {"cell": {"a": 7.205, "b": 11.251, "c": 7.011}, "sites": [["Zn", "4c", 0.25, 0.25, 0.25], ["Sb", "4a", 0, 0, 0], ["F", "4e", 0, 0.25, 0.3286], ["F", "8h", 0, 0.0364, 0.7412], ["F", "16j", 0.1875, 0.118, 0.0432]], "relaxed_in": "r²SCAN", "starting_structure": "a guess, made by putting other elements into another crystal's structure, and relaxing or resizing it with learned potentials"}, "values": {"net_doping_per_cm3": [1e+18, 1e+19, 1e+20, 1e+21], "seebeck_coefficient_microvolt_per_K": {"300 K": [618, 420, 231, 83], "600 K": [710, 512, 316, 133], "900 K": [750, 552, 354, 160]}, "seebeck_coefficient_with_scattering_by_density_of_states_microvolt_per_K": {"300 K": [548, 351, 166, 56], "600 K": [662, 465, 273, 128], "900 K": [732, 534, 340, 168]}, "seebeck_coefficient_by_axis_microvolt_per_K": {"a": {"300 K": [628, 430, 241, 93], "600 K": [725, 527, 331, 146], "900 K": [764, 565, 368, 171]}, "b": {"300 K": [599, 401, 210, 49], "600 K": [668, 470, 272, 76], "900 K": [695, 497, 298, 93]}, "c": {"300 K": [590, 392, 200, 35], "600 K": [657, 459, 261, 64], "900 K": [686, 488, 289, 85]}}, "conductivity_over_relaxation_time_1e18_per_ohm_m_s": {"300 K": [0.013, 0.13, 1.3, 11], "600 K": [0.011, 0.11, 1.1, 9.8], "900 K": [0.01, 0.1, 0.99, 9.2]}, "conductivity_over_relaxation_time_by_axis_1e18_per_ohm_m_s": {"a": {"300 K": [0.027, 0.27, 2.7, 25], "600 K": [0.025, 0.25, 2.5, 24], "900 K": [0.024, 0.24, 2.4, 24]}, "b": {"300 K": [0.0085, 0.084, 0.8, 5.0], "600 K": [0.0057, 0.056, 0.54, 3.7], "900 K": [0.004, 0.04, 0.39, 2.8]}, "c": {"300 K": [0.0042, 0.042, 0.39, 2.1], "600 K": [0.0026, 0.025, 0.24, 1.5], "900 K": [0.0017, 0.017, 0.17, 1.1]}}, "fermi_level_below_the_valence_band_top_eV": {"300 K": [-0.12, -0.06, 0.01, 0.12], "600 K": [-0.3, -0.18, -0.06, 0.1], "900 K": [-0.5, -0.32, -0.14, 0.07]}, "conductivity_mass_in_electron_masses": {"300 K": [2.1, 2.1, 2.2, 2.6], "600 K": [2.5, 2.5, 2.6, 2.9], "900 K": [2.8, 2.8, 2.8, 3.1]}, "seebeck_mass_in_electron_masses": {"300 K": [2.6, 2.6, 2.7, 2.9], "600 K": [2.7, 2.7, 2.7, 2.6], "900 K": [2.4, 2.4, 2.4, 2.2]}, "highest_power_factor_over_relaxation_time_1e10_W_per_m_K2_s": {"300 K": 8.6, "600 K": 18, "900 K": 24}, "doping_at_that_power_factor_per_cm3": {"300 K": 4e+20, "600 K": 7e+20, "900 K": 8e+20}, "seebeck_coefficient_at_that_power_factor_microvolt_per_K": {"300 K": 132, "600 K": 165, "900 K": 179}, "gap_of_these_bands_eV": 4.05}, "ground_state": {"method": "r²SCAN", "program": "dft", "energy_above_hull_meV_per_atom": 3, "magnetic_order": "none"}, "notes_on_the_results": {"notes": ["The bands have a gap of 4.05 eV, against a gap of 4.05 eV without spin–orbit coupling.", "Within 0.3 eV of their top, the valence bands have maxima at Γ (one valley).", "The values without an axis are for grains of all orientations side by side. It can conduct under 5% as well along c as it does at best, so the coefficient there is of little use."]}, "run_times": {"this_property": ["r²SCAN+SOC single point with band energies, 3 runs (18 atoms, 32 k-points): from 8 s (bands at 4 k-points) to 26 s (bands at 67 k-points) on 16 vCPUs (AMD EPYC), summing to 52 s.", "BoltzTraP2, band interpolation and Boltzmann transport (18 atoms, 6 bands, 80 irreducible k-points): 4 s on 4 vCPUs (Intel Xeon).", "BoltzTraP2, band interpolation and search for valleys (18 atoms, 6 bands, 80 irreducible k-points): 3 s on 4 vCPUs (Intel Xeon).", "Together these used 14 vCPU-minutes."]}}